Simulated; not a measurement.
{"formula": "Ta4Mn5Al", "space_group": "P4/mmm", "property": "electric field gradients and quadrupole couplings", "method": {"name": "r²SCAN", "program": "dft", "known_error": "In our tests on 74 crystals, none a known magnet or with a U, 83 quadrupole couplings lay typically 10% from the measured ones, but small ones can be far off, and in four salts with nearly degenerate d orbitals Fe's Mössbauer splittings were mostly 1.6 to 3 times too large."}, "notes": ["The gradients are for atoms at rest. Vzz is the tensor's principal value of largest size. A coupling is the size of eQVzz/h, for the isotope's tabulated quadrupole moment Q (Stone, IAEA, INDC(NDS)-0833, 2021). A site's number counts its element's sites in the structure's order.", "Spin–orbit coupling is left out, which can move the gradients at and beside Ta. In our tests it moved some heavy elements' by next to nothing, and Bi's in Bi₂Se₃ by over half.", "The gradients are those of the magnetic state, whose order, uneven filling of the orbitals or slight distortion can give a site a gradient or an asymmetry that the structure's symmetry forbids. Where it makes a site's atoms differ, the largest is given. An NQR line leaves out the hyperfine field of that order, which would split it.", "The remaining notes are on the crystal's structure and ground state.", "r²SCAN can give a metal moments that are too large, or that the real one lacks, and can choose the wrong order.", "r²SCAN's large moments on Mn made several metals' volumes over 5% too large in our tests."], "caution": "Some of these results are doubtful; see the notes after them.", "structure": {"cell": {"a": 3.054, "c": 15.536}, "sites": [["Ta", "2g", 0, 0, 0.0975], ["Ta", "2g", 0, 0, 0.2932], ["Mn", "1c", 0.5, 0.5, 0], ["Mn", "2h", 0.5, 0.5, 0.1969], ["Mn", "2h", 0.5, 0.5, 0.4007], ["Al", "1b", 0, 0, 0.5]], "relaxed_in": "r²SCAN", "starting_structure": "a calculated one from the Alexandria database"}, "values": {"sites": {"Ta1": {"Vzz_1e21_V_per_m2": -2.36, "asymmetry": 0.0, "isotope": "181Ta", "quadrupole_coupling_size_MHz": 181, "highest_NQR_line_MHz": 38.8}, "Ta2": {"Vzz_1e21_V_per_m2": 6.42, "asymmetry": 0.0, "isotope": "181Ta", "quadrupole_coupling_size_MHz": 492, "highest_NQR_line_MHz": 105}, "Mn1": {"Vzz_1e21_V_per_m2": -0.16, "asymmetry": 0.0, "isotope": "55Mn", "quadrupole_coupling_size_MHz": 1.3, "highest_NQR_line_MHz": 0.39}, "Mn2": {"Vzz_1e21_V_per_m2": -0.03}, "Mn3": {"Vzz_1e21_V_per_m2": -0.62, "asymmetry": 0.0, "isotope": "55Mn", "quadrupole_coupling_size_MHz": 4.98, "highest_NQR_line_MHz": 1.5}, "Al": {"Vzz_1e21_V_per_m2": -0.76, "asymmetry": 0.0, "Vzz_axis": "along c", "isotope": "27Al", "quadrupole_coupling_size_MHz": 2.69, "highest_NQR_line_MHz": 0.807}}}, "ground_state": {"method": "r²SCAN", "program": "dft", "energy_above_hull_meV_per_atom": 54, "magnetic_order": "ferromagnetic"}, "notes_on_the_results": {"notes": ["By Löwdin's projections, Al's p orbital along the axis of Vzz holds 1.02 electrons, and the two across it 0.87 each on average. These counts move charge from anions to cations, so they compare only between sites with like neighbours, and to about 0.03 electron. In our tests an imbalance of under 0.2 electron followed the gradient poorly.", "At Ta1, Ta2, Mn1, Mn2 and Mn3, a coarser mesh of k-points may change the gradient by up to a quarter, or by 0.04 × 10²¹ V/m² where it is small.", "At Mn2 the asymmetry comes out as 0.00, and 55Mn's coupling and highest NQR line as 0.253 and 0.076 MHz. Only Vzz is given as a value, and it shows only that the gradient is near zero, since in a metal so small a one may be mostly the k-mesh's noise."]}, "run_times": {"this_property": ["r²SCAN single point with electric field gradients, 2 runs (10 atoms, spin-polarised): 40 s (1,350 k-points) and 56 s (2,888 k-points) on 16 vCPUs (AMD EPYC).", "r²SCAN single point (10 atoms, 576 k-points, spin-polarised): 86 s on 4 vCPUs (AMD EPYC).", "Together these used 31 vCPU-minutes."]}}